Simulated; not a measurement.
{"formula": "Mg7Pd2Zn", "space_group": "P3m1", "property": "orbital make-up of the electronic states", "method": {"name": "r²SCAN, with Löwdin's projections of the states", "program": "our DFT code", "known_error": "In our tests on 61 crystals, our DFT code and VASP agreed within 0.05 eV on a centre and 1 point on a share nine times in ten, but another choice of orbitals often changes a share by 10 to 60% of itself, and typically moves a centre by 0.1 eV, or by 0.3 for an early metal's d and 0.7 for a metal's p."}, "notes": ["Our DFT code projects the states on free atoms' orbitals, made orthogonal by Löwdin's method, and our own script averages over energy, so counts and shares are approximate.", "A shell's centre is the mean energy of the middle 80% of its filled states, over all its element's atoms, and its marks are the means around their 10% and 90% points. Its count includes its share of the bonds, so a formally empty shell has one too.", "In our tests against measurement (in arXiv:1505.05245 and arXiv:2007.11150), r²SCAN put the d states of Zn and Cd 1.6 to 3.2 eV too high.", "Energies are from the Fermi level, and states are counted down to −12 eV, or −17 for Zn 3d. A shell may have gaps between its marks, so its centre is a mean and needn't be a level. Weight in a distant band can pull a mark far out, and the centre too.", "Densities of states are of both spins, and are converged to about 5%, except beside narrow peaks and in dips. Those at the Fermi level are averaged over about 0.1 eV, so beside a steep edge they take in its tail."], "caution": "Some of these results are doubtful; see the notes after them.", "structure": {"cell": {"a": 4.571, "c": 11.072}, "sites": [["Mg", "1a", 0, 0, 0], ["Mg", "1a", 0, 0, 0.2598], ["Mg", "1a", 0, 0, 0.5307], ["Mg", "1b", "1/3", "2/3", 0.3702], ["Mg", "1b", "1/3", "2/3", 0.852], ["Mg", "1c", "2/3", "1/3", 0.1411], ["Mg", "1c", "2/3", "1/3", 0.6941], ["Pd", "1a", 0, 0, 0.766], ["Pd", "1b", "1/3", "2/3", 0.1152], ["Zn", "1c", "2/3", "1/3", 0.4214]], "relaxed_in": "r²SCAN", "starting_structure": "a calculated one from the Alexandria database"}, "values": {"filled_shells": {"Pd 4d": {"electrons_per_atom": 9.7, "centre_eV": -3.22, "lower_mark_eV": -3.8, "upper_mark_eV": -2.6}, "Zn 3d": {"electrons_per_atom": 10.0, "centre_eV": -7.55, "lower_mark_eV": -7.6, "upper_mark_eV": -7.5}}, "states_at_the_fermi_level_per_eV_per_atom": 0.36, "mean_states_per_eV_per_atom_in_ranges_from_the_fermi_level": {"−1.5 to 0 eV": 0.35, "−0.3 to 0 eV": 0.35, "0 to 0.3 eV": 0.38, "0 to 1.5 eV": 0.35}, "shares_at_the_fermi_level_percent": {"Pd 4d": 5, "the rest": 95}, "states_at_the_fermi_level_per_eV_per_atom_of_its_element": {"Pd 4d": 0.091, "Zn 3d": 0.004}}, "ground_state": {"method": "r²SCAN", "program": "our DFT code", "energy_above_hull_meV_per_atom": 105, "magnetic_order": "none"}, "notes_on_the_results": {"notes": ["Within 1.5 eV of the Fermi level the density of states, per eV and atom and averaged over about 0.1 eV, is highest (0.42) at −0.55 eV. Within 1.5 eV of the Fermi level it is lowest (0.29) at +1.05 eV.", "The rest of the states lies in shells that aren't named, such as most elements' outer s, or in no orbital, as between the atoms. At the Fermi level it is so large that the named shells are a poor description. Most metals' empty p shells aren't projected on, so their neighbours' counts and shares take in part of that weight."]}, "run_times": {"this_property": ["Our DFT code, r²SCAN single point with density of states (10 atoms, 324 k-points, 1,734-point k-mesh for the density of states): 21 s on 16 vCPUs (AMD EPYC)."]}}